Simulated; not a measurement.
{"formula": "MoRhP2", "space_group": "P6_3/mmc", "property": "electric field gradients and quadrupole couplings", "method": {"name": "r²SCAN", "program": "dft", "known_error": "In our tests on 74 crystals, 83 quadrupole couplings of various elements lay typically 10% from the measured ones, and within 25% four times in five, though small ones can be far off."}, "notes": ["The gradients are for atoms at rest. Vzz is the tensor's principal value of largest size. A coupling is the size of eQVzz/h, for the isotope's tabulated quadrupole moment Q (Stone, IAEA, INDC(NDS)-0833, 2021)."], "caution": "Some of these results are doubtful; see the notes after them.", "structure": {"cell": {"a": 3.388, "c": 11.63}, "sites": [["Mo", "2b", 0, 0, 0.25], ["Rh", "2a", 0, 0, 0], ["P", "4f", "1/3", "2/3", 0.1206]], "relaxed_in": "r²SCAN", "starting_structure": "a calculated one from the Alexandria database"}, "values": {"sites": {"Mo": {"Vzz_1e21_V_per_m2": -2.17, "asymmetry": 0.0, "Vzz_axis": "along c", "isotope": "95Mo", "quadrupole_coupling_size_MHz": 1.15, "highest_NQR_line_MHz": 0.346}, "Rh": {"Vzz_1e21_V_per_m2": -1.65, "asymmetry": 0.0}, "P": {"Vzz_1e21_V_per_m2": 1.5, "asymmetry": 0.0}}}, "ground_state": {"method": "r²SCAN", "program": "dft", "energy_above_hull_meV_per_atom": 70, "magnetic_order": "none"}, "notes_on_the_results": {"notes": ["By Löwdin's projections, Mo's d orbitals hold 5.45 electrons, and dxy + dx²−y² − (dxz + dyz)/2 − dz² is +0.14, with z along the axis of Vzz. These counts move charge from anions to cations, so they compare only between sites with like neighbours, and to about 0.03 electron. A positive imbalance makes Vzz more positive, but uneven p orbitals, which aren't counted, often outweigh it.", "At Rh and P, a coarser mesh of k-points may change the gradient by up to a quarter, or by 0.04 × 10²¹ V/m² where it is small."]}, "run_times": {"this_property": ["r²SCAN single point with electric field gradients (8 atoms, 4,032 k-points): 11 s on 16 vCPUs (Intel Xeon).", "r²SCAN single point with electric field gradients (8 atoms, 2,166 k-points): 37 s on 4 vCPUs (Intel Xeon).", "r²SCAN single point (8 atoms, 1,125 k-points): 23 s on 4 vCPUs (Intel Xeon).", "Together these used 6.9 vCPU-minutes."]}}